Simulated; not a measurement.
{"formula": "RhRuTe6", "space_group": "P-1", "property": "relaxed structure and formation energy", "method": {"name": "r²SCAN+rVV10", "program": "dft"}, "notes": ["A learned potential took the relaxation's first steps, and DFT finished it. No distortion of lower symmetry was looked for, except any that an order of spins or orbitals brings, so the crystal may be unstable against one.", "The values with spin–orbit coupling rest on a further run, with no atom moved. All the others leave it out.", "The hull is built from a list of measured and predicted phases of these elements, in the same method. Most of those were relaxed by a learned potential and then loosely by DFT, which in a few left the potential's cell as it was.", "In our tests the cohesive energies of 22 transition metals missed by 0.4 eV per atom on average, and a compound carries its elements' errors in proportion.", "The states at the Fermi level are averaged over about 0.1 eV.", "A label such as Te1 counts that element's sites, in the structure's order.", "The formation energy is relative to fcc Rh, hcp Ru and trigonal Te.", "Our list of phases has no other structure of this formula, so none was compared."], "structure": {"cell": {"a": 6.462, "b": 6.536, "c": 6.567, "alpha": 118.4, "beta": 119.27, "gamma": 91.1}, "sites": [["Rh", "1a", 0, 0, 0], ["Ru", "1e", 0.5, 0.5, 0], ["Te", "2i", 0.0613, 0.564, 0.8467], ["Te", "2i", 0.2304, 0.0762, 0.5049], ["Te", "2i", 0.4515, 0.2234, 0.1733]], "relaxed_in": "r²SCAN+rVV10", "before_relaxation": {"source": "a calculated one from the Alexandria database", "space_group": "P-1", "cell": {"a": 6.516, "b": 6.588, "c": 6.617, "alpha": 118.64, "beta": 119.32, "gamma": 90.93}, "sites": [["Rh", "1a", 0, 0, 0], ["Ru", "1e", 0.5, 0.5, 0], ["Te", "2i", 0.0609, 0.5622, 0.844], ["Te", "2i", 0.2323, 0.0735, 0.5049], ["Te", "2i", 0.4515, 0.2254, 0.1748]]}}, "values": {"formation_energy_eV_per_atom": -0.251, "energy_above_hull_meV_per_atom": 93, "cohesive_energy_eV_per_atom": 3.69, "band_gap_eV": 0.0, "states_at_fermi_level_per_eV_per_atom": 0.47, "unenhanced_sommerfeld_coefficient_mJ_per_K2_per_mol_of_atoms": 1.1, "density_g_per_cm3": 8.01, "volume_Å3_per_atom": 25.13, "magnetic_order": "none", "formation_energy_with_spin_orbit_eV_per_atom": -0.248, "band_gap_with_spin_orbit_eV": 0.0, "states_at_fermi_level_with_spin_orbit_per_eV_per_atom": 0.49, "dimensions_of_bonding": 3, "is_polar": false, "nearest_neighbours_Å": {"Ru–Te": 2.62, "Rh–Te": 2.64}, "neighbours": {"Rh": "6 Te (4 at 2.64 and 2 at 2.65 Å) [RhTe₆ octahedron, angles 84 to 96°]", "Ru": "6 Te (2 at 2.62 and 4 at 2.64 Å) [RuTe₆ octahedron, angles 82 to 98°]", "Te1": "1 Ru at 2.62 Å, 1 Rh at 2.64 Å and 1 Te at 2.92 Å", "Te2": "1 Ru at 2.64 Å, 1 Rh at 2.65 Å (Ru–Te–Rh 128°) and 1 Te at 3.08 Å", "Te3": "1 Rh at 2.64 Å, 1 Ru at 2.64 Å (Rh–Te–Ru 119°) and 1 Te at 3.04 Å"}, "lowest_mixture_of_other_formulas": [{"formula": "Rh3Te8", "space_group": "R-3", "share_of_atoms": 0.458, "formation_energy_eV_per_atom": -0.411, "structure_is_from": "the Materials Project"}, {"formula": "RuTe2", "space_group": "Pnnm", "share_of_atoms": 0.375, "formation_energy_eV_per_atom": -0.413, "structure_is_from": "the Materials Project"}, {"formula": "Te", "share_of_atoms": 0.167}], "energy_above_that_mixture_meV_per_atom": 93}, "notes_on_the_results": {"notes": ["Through its 6 Te, Rh shares corners with 6 Ru. Through its 6 Te, Ru shares corners with 6 Rh.", "No lower state came from starting with parallel or opposed spins."], "on_the_method": {"known_error": "On compounds with a large volume per atom in our tests, it missed measured formation enthalpies by 0.06 eV per atom and volumes by 1.7% on average. Its competing phases and elements may have used any of our builds. Put on one zero, their energies agreed within 0.13 meV per atom in nine of ten, but about one magnetic run in fifty ended in another state."}}, "run_times": {"relaxation_and_ground_state": ["The learned potential PET-MAD, first guess at the structure, which DFT may not use (8 atoms): 13 s on 4 vCPUs (AMD EPYC).", "r²SCAN+rVV10 single point (8 atoms, 48 k-points, spin-polarised): 16 s on 4 vCPUs (AMD EPYC).", "r²SCAN+rVV10 single point, 13 runs: from 8 s (8 atoms, 210 k-points, light settings) to 30 s (16 atoms, 96 k-points, spin-polarised, light settings) on 16 vCPUs (AMD EPYC), summing to 3.4 min.", "r²SCAN+rVV10 relaxation (8 atoms, 210 k-points, 9 steps): 27 s on 16 vCPUs (AMD EPYC).", "r²SCAN+rVV10 single point with band energies (8 atoms, 6×6×6 k-mesh, bands at 504 k-points): 21 s on 16 vCPUs (AMD EPYC).", "r²SCAN+rVV10 single point with density of states (8 atoms, 5×5×5 k-mesh, 10×10×10 k-mesh for the density of states): 12 s on 16 vCPUs (AMD EPYC).", "r²SCAN+rVV10+SOC single point with density of states (8 atoms, 5×5×5 k-mesh, 10×10×10 k-mesh for the density of states): 60 s on 16 vCPUs (AMD EPYC).", "Together these used 88 vCPU-minutes."]}}